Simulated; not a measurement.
{"formula": "La2ZnIn2", "space_group": "C2/m", "property": "relaxed structure and formation energy", "method": {"name": "r²SCAN", "program": "dft", "known_error": "On alloys and other crystals with few anions or none in our tests, it missed measured formation enthalpies by 0.05 eV per atom and volumes by 1.5% on average. Its competing phases and elements may have used any of our builds. Put on one zero, their energies agreed within 0.13 meV per atom in nine of ten, but about one magnetic run in fifty ended in another state."}, "notes": ["A learned potential took the relaxation's first steps, and DFT finished it. No distortion of lower symmetry was looked for, except any that an order of spins or orbitals brings, so the crystal may be unstable against one.", "The hull is built from a list of measured and predicted phases of these elements, in the same method. Most of those were relaxed by a learned potential and then loosely by DFT, which in a few left the potential's cell as it was.", "The states at the Fermi level are averaged over about 0.1 eV.", "A label such as La1 counts that element's sites, in the structure's order.", "The formation energy is relative to double hcp La, hcp Zn and tetragonal In.", "Our list of phases has no other structure of this formula, so none was compared."], "caution": "Some of these results are doubtful; see the notes after them.", "values": {"formation_energy_eV_per_atom": -0.598, "energy_above_hull_meV_per_atom": 26, "cohesive_energy_eV_per_atom": 3.42, "band_gap_eV": 0.0, "states_at_fermi_level_per_eV_per_atom": 0.5, "unenhanced_sommerfeld_coefficient_mJ_per_K2_per_mol_of_atoms": 1.17, "density_g_per_cm3": 6.72, "volume_Å3_per_atom": 28.32, "magnetic_order": "ferromagnetic", "kind_of_order_is_decided_in_this_method": false, "net_moment_μB_per_formula_unit": 0.41, "dimensions_of_bonding": 3, "is_polar": false, "nearest_neighbours_Å": {"Zn–In": 2.75, "La–In": 3.33}, "neighbours": {"La1": "7 In at 3.33 to 3.58 Å, 4 Zn (2 at 3.34, 1 at 3.42 and 1 at 3.45 Å) and 2 La at 4.00 and 4.01 Å", "La2": "6 In at 3.37 to 3.48 Å, 2 Zn at 3.64 Å and 4 La (1 at 3.67, 1 at 4.00 and 2 at 4.03 Å)", "Zn": "4 In (1 at 2.75, 2 at 2.76 and 1 at 3.06 Å) and 6 La at 3.34 to 3.64 Å", "In1": "3 Zn (2 at 2.76 and 1 at 3.06 Å), 1 In at 2.97 Å and 6 La at 3.36 to 3.58 Å", "In2": "1 Zn at 2.75 Å, 1 In at 3.03 Å and 7 La at 3.33 to 3.41 Å"}, "lowest_mixture_of_other_formulas": [{"formula": "LaZnIn", "space_group": "P6_3mc", "share_of_atoms": 0.6, "formation_energy_eV_per_atom": -0.6, "structure_is_from": "our own calculations"}, {"formula": "LaIn", "space_group": "I4/mmm", "share_of_atoms": 0.4, "formation_energy_eV_per_atom": -0.66, "structure_is_from": "our own calculations"}], "energy_above_that_mixture_meV_per_atom": 26}, "structure": {"cell": {"a": 11.498, "b": 4.836, "c": 11.52, "beta": 117.84}, "sites": [["La", "4i", 0.0226, 0, 0.3377], ["La", "4i", 0.1801, 0, 0.0928], ["Zn", "4i", 0.2732, 0, 0.6525], ["In", "4i", 0.3539, 0, 0.434], ["In", "4i", 0.4876, 0, 0.1254]], "relaxed_in": "r²SCAN", "before_relaxation": {"source": "a calculated one from the Alexandria database", "space_group": "C2/m", "cell": {"a": 11.456, "b": 4.867, "c": 11.532, "beta": 117.65}, "sites": [["La", "4i", 0.0216, 0, 0.3386], ["La", "4i", 0.1776, 0, 0.095], ["Zn", "4i", 0.2751, 0, 0.6529], ["In", "4i", 0.3535, 0, 0.4332], ["In", "4i", 0.4827, 0, 0.1244]]}}, "notes_on_the_results": {"notes": ["The magnetic order is undecided, since a rougher run with opposed spins, which are slight within the atomic spheres, ended near or below parallel spins and wasn't followed up. DFT often gives a metal weak moments that the real one lacks, so this one's may not be real."]}, "run_times": {"relaxation_and_ground_state": ["The learned potential PET-MAD, first guess at the structure, which DFT may not use (10 atoms): 12 s on 4 vCPUs (AMD EPYC).", "r²SCAN single point, 2 runs (10 atoms): 18 s (128 k-points, light settings) and 30 s (40 k-points, spin-polarised) on 4 vCPUs (AMD EPYC).", "r²SCAN single point, 11 runs: from 10 s (10 atoms, 128 k-points, spin-polarised, light settings) to 58 s (20 atoms, 72 k-points, spin-polarised, light settings) on 16 vCPUs, summing to 4.1 min.", "r²SCAN relaxation, 2 runs (10 atoms): 17 s (128 k-points, 6 steps) and 46 s (192 k-points, spin-polarised, 7 steps) on 16 vCPUs (AMD EPYC).", "r²SCAN single point with band energies (10 atoms, 300 k-points, bands at 270 k-points, spin-polarised): 53 s on 16 vCPUs (AMD EPYC).", "Together these used 1.7 vCPU-hours."]}}